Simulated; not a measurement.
{"formula": "Ag2Te2S", "space_group": "C2/m", "property": "lattice thermal conductivity", "of": {"temperature_K": 300}, "method": {"name": "the phonons' Boltzmann equation with three-phonon, four-phonon and isotope scattering but none by electrons, and wave-like tunnelling between branches, on forces from r²SCAN+rVV10", "program": "The DFT code, phono3py 4.13 and FourPhonon 1.3, with our own scripts for the force constants", "known_error": "In our tests near 300 K, some in PBEsol, crystals that were too anharmonic for this method or had imaginary modes came out at 0.3 to 4 times the measured value."}, "notes": ["Te and S are ordered here on sites with like surroundings, over which a real sample may mix them at random. The conductivity is the ordered model's. Scattering by disorder is left out, so the disordered alloy's may be several times lower, above all where it mixes unlike masses.", "An element's sites are numbered in the order in which the structure lists them.", "The supercells' electrons are smeared by 0.2 eV, which weakens any anomaly that comes from the Fermi surface.", "Wavevectors q are in the reciprocal axes of the conventional cell.", "The values leave out spin–orbit coupling."], "caution": "Some of these results are doubtful; see the notes after them.", "structure": {"cell": {"a": 17.486, "b": 4.257, "c": 7.186, "beta": 90.81}, "sites": [["Ag", "4i", 0.0667, 0, 0.1145], ["Ag", "4i", 0.3352, 0, 0.3199], ["Te", "4i", 0.0525, 0, 0.6458], ["Te", "4i", 0.2753, 0, 0.6987], ["S", "4i", 0.3653, 0, 0.9591]], "relaxed_in": "r²SCAN+rVV10", "starting_structure": "a calculated one from the Alexandria database"}, "values": {"conductivity_W_per_m_K": null}, "ground_state": {"method": "r²SCAN+rVV10", "program": "dft", "energy_above_hull_meV_per_atom": 72, "magnetic_order": "none"}, "notes_on_the_results": {"notes": ["The conductivity isn't settled, since in displacements as large as thermal motion's at 300 K the cubic forces are 30.3% of the harmonic ones, and we trust force constants of the lattice at rest only up to 30%. The fitted force constants give no imaginary phonon.", "Its phonons' widths are on average 9.6% of their frequencies, where we trust this perturbation theory only up to 8%. Without four-phonon scattering, whose calculated rates are unsure once they are so high, the mean width would be 6.0%. The solution itself came to 0.47 W/(m K), as a mean over directions. That and the figures below may be far off, and count as no values. In our tests, crystals that were too anharmonic mostly came out at 0.4 to 0.9 times their measured conductivities, but CuI at 4 times. The force constants were fitted to the forces in 142 randomly displaced supercells, without the long-range forces of Born charges, which need a gap.", "By direction, the solution came to 0.41 W/(m K) along a, 0.56 along b and 0.43 along c.", "In r²SCAN+rVV10 the crystal has no gap, or one of under 0.1 eV. Heat that electrons carry, which is most of a good metal's, is left out, and so is their scattering of phonons. In our test, InAs, InSb and black phosphorus, whose calculated gaps are under 0.1 eV, came within 13% of their measured conductivities. Cu, TiC and θ-TaN came within 15% of the lattice's part in published calculations that have that scattering, but W was 4 times as high. Al was about 2 to 3.5 times as high as published even without it. TiN, HfN, TaC and NbC, which were checked for their high values, were 4 to 9 times as high as published lattice parts.", "The heat capacity is 1.50 MJ/(m³ K). In displacements as large as classical thermal motion's, the cubic forces are 30% of the harmonic ones. The strongest bonds set that figure, which says little of a loosely held atom. Over all the modes, most of which carry little heat, the phonons' widths are on average 9.6% of their frequencies, and would be 6.0% without four-phonon scattering. Four-phonon collisions make 28% of the scattering of those that carry the heat.", "Half of the heat is carried by phonons below 21 cm⁻¹, and nine tenths below 71, in a spectrum that reaches 310 and whose widest gap runs from 252 to 299. Half is carried by free paths of over 4.2 nm, in modes that hold 1.5% of the heat capacity. Half is carried by phonons that are faster than 1.1 km/s, and half by those that live longer than 3.7 ps. These medians follow whichever modes still carry the heat, so more scattering can raise them.", "By frequency, in steps of 10 cm⁻¹ from zero, the shares of the heat are 11, 33, 20, 11, 8, 4, 3, 3 and 3%, with 5% above 90. By branch, counted from the lowest at each wavevector, the first 6 carry 16, 31, 13, 4, 4 and 4%, and the other 24 together 28%.", "These are the 8 modes with the largest shares of the heat on this mesh of 918 wavevectors, each with its number of equivalent wavevectors, its frequency, speed and lifetime, and their joint share: branch 2 at q = (1/3, 1/17, 0), ×4, 12 cm⁻¹, 1.8 km/s, 29 ps, 3.4%; branch 3 at q = (0, 1/17, 0), ×2, 14 cm⁻¹, 3.1 km/s, 21 ps, 3.1%; branch 2 at q = (0, 1/17, 1/9), ×4, 11 cm⁻¹, 1.7 km/s, 27 ps, 2.4%; branch 2 at q = (0, 1/17, 0), ×2, 5 cm⁻¹, 1.1 km/s, 120 ps, 2.3%; branch 2 at q = (1/3, 0, 0), ×2, 10 cm⁻¹, 1.6 km/s, 35 ps, 2.3%; branch 3 at q = (1/3, 0, 0), ×2, 20 cm⁻¹, 3.0 km/s, 10 ps, 2.3%; branch 1 at q = (0, 0, 1/9), ×2, 5 cm⁻¹, 1.1 km/s, 110 ps, 2.2%; branch 2 at q = (0, 0, 1/9), ×2, 8 cm⁻¹, 1.8 km/s, 36 ps, 2.1%. The modes nearest Γ also stand for the longer waves that the mesh misses, so their shares, and those of the lowest frequencies, depend on the mesh. The four-phonon rates are sampled at random, so the lifetime and share of a mode that is scattered mostly that way can be far off.", "It would be 33% higher without four-phonon scattering, the same with one isotope of each element, and 1% lower by relaxation times, which treat every collision as resisting the flow. Tunnelling between modes gives 32% of it, or 0.15 W/(m K), which is left out of the shares of the heat above. Our own correction for the longest sound waves, which phono3py's mesh samples poorly, gives 8% of the conductivity. In grains of 100 nm, whose walls scatter every phonon, it is 0.42 W/(m K), or 89% as much. That includes 0.15 W/(m K) of tunnelling, which was calculated again with the walls' scattering added to the modes' widths. Of the heat in those grains, tunnelling aside, half is carried below 25 cm⁻¹ and nine tenths below 77, and the lowest three branches carry 54%. With tunnelling, the conductivity within such a grain is 0.37 W/(m K) along a, 0.51 along b and 0.39 along c. Tunnelling isn't calculated again for the mean values without four-phonon scattering and with one isotope of each element, but is held at 0.15 W/(m K).", "By the fitted force constants, the lowest optical mode at Γ is 26 cm⁻¹, moving the atoms mostly along b, with 76% of its kinetic energy on Ag (72% on Ag1) and 16% on S; and the lowest mode of the waves that double the cell, at q = (1, 0, 1/2), is 6 cm⁻¹, with 62% of its kinetic energy on Ag (42% on Ag1 and 20% on Ag2) and 35% on Te (20% on Te1 and 15% on Te2). Under 40 cm⁻¹ the fit can be off by tens of cm⁻¹, and can hide a weak instability. A mode can be low because its atoms are heavy, so these shares needn't show which atom is held most loosely.", "At 300 K its phonons are strongly damped. Heat then also shifts their frequencies, which is left out, and can change the value by a third or more.", "In its harmonic spectrum, by frozen waves, a mode at Γ or on the zone's boundary is too soft, beside the calculation's noise, to be sure of its frequency or that it's real."]}, "run_times": {"this_property": ["Drawing of randomly displaced supercells: 1 s on 4 vCPUs (Intel Xeon).", "r²SCAN+rVV10 single point, 146 runs: from 16 s (30 atoms, 3×3×3 k-mesh) to 69 s (50 atoms, 40 k-points) on 16 vCPUs (AMD EPYC), summing to 77 min.", "phono3py and FourPhonon, phonon Boltzmann transport with three-phonon scattering and randomly sampled four-phonon processes, after a fit of force constants to given forces (10 atoms, 918 three-phonon q-points): 4.7 min on 16 vCPUs (AMD EPYC).", "Together these used 22 vCPU-hours."]}}